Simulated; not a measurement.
{"material": "amorphous In₁₄Te₈₆", "family": "selector and phase-change alloys", "design": {"base": "Te", "second": "In", "second_percent": 14, "third": null, "third_percent": 0, "fourth": null, "fourth_percent": 0}, "nominal_atomic_percent": {"In": 14.0, "Te": 86.0}, "method": "A learned potential (a NEP) made 4 melts of about 100 atoms at 1400 K. The DFT code then cooled them on r²SCAN+rVV10's own forces, from 1200 to 300 K at 14 K/ps under 0.3 GPa, at Γ, with large-core PAW datasets, a cutoff of 300 eV, a smearing of 0.15 eV, steps of 12 fs and a loose convergence of the electrons. It then relaxed the atoms and the volume at 0 K, with its usual datasets. The load was chosen to bring six trial glasses near their measured densities when a learned potential cooled them. So fast a quench leaves more disorder than a real glass has, and the composition may really crystallise or unmix. The DFT code calculated the cells in r²SCAN+rVV10 at Γ, without spin. A cell counts as relaxed if no force is over 0.15 eV/Å. A learned potential proposes how the ions follow a strain or a field, and directions in which it slides are pinned. That can leave one cell's modulus a fifth too high. The moduli are Voigt's averages, an upper bound. Neighbours are counted within 0.4 Å of the sum of their covalent radii but not across four-membered rings, and their means are over the atoms. The mean bond length averages each kind of bond's median. The formation energy is from the elements' crystals, in the same build and at the same cutoff but on their own k-meshes, with no correction. The electrons' responses are plain r²SCAN's. ε∞ and the Born charges are by perturbation theory, on a shifted 2×2×2 mesh. The spectrum is the DFT code's, of independent electrons on a 2×2×2 mesh, with the empty bands raised by HSE06's shift. Tauc's line is fitted where α is 100,000 to 400,000 per cm. The index is at 1550 nm, from that spectrum alone. The index leaves out the defects' absorption, below the Tauc gap or under 0.25 eV in r²SCAN. From that cut up to the foot of the range of Tauc's fit, or to 0.2 eV above the cut if that is higher, ε₂ is capped by a curve of Tauc's form, (1 − cut/E)², which is scaled to meet the spectrum there, so that ε₂ falls to zero with no step. That shape is a choice. The index's standard error holds the cut and the cap still. A nearly gapless cell's index can be a fifth from the others'. In plain r²SCAN the mean gap of the cells is 0.55 eV at Γ, but 0.35 eV on the spectrum's mesh, so a gap at Γ can overstate a cell's band gap.", "check_against_measurements": "None of these values has been checked against measurements.", "density_g_per_cm3": {"mean": 5.673, "standard_error": 0.023, "cells": 4}, "youngs_modulus_gpa": null, "refractive_index": {"mean": 4.24, "standard_error": 0.045, "cells": 4}, "static_dielectric_constant": {"mean": 31.052, "standard_error": 1.293, "cells": 2}, "tauc_gap_ev": {"mean": 0.76, "standard_error": 0.022, "cells": 4}, "mean_coordination": {"mean": 2.67, "standard_error": 0.025, "cells": 4}, "mean_bond_length_angstrom": {"mean": 2.835, "standard_error": 0.004, "cells": 4}, "formation_energy_ev_per_atom": {"mean": -0.039, "standard_error": 0.002, "cells": 4}, "reuss_lower_bound_on_youngs_modulus_gpa": null, "neighbours": {"In": {"Te": {"number": 4.143, "median_distance_angstrom": 2.838}}, "Te": {"In": {"number": 0.674, "median_distance_angstrom": 2.838}, "Te": {"number": 1.756, "median_distance_angstrom": 2.832}}}, "spectrum": {"note": "Near and below the gap it includes the defect states that so fast a quench leaves. There one cell's transition can dominate, and so coarse a mesh can exaggerate it.", "photon_energy_ev": [0.3, 0.8, 1.3, 1.8, 2.3, 2.8, 3.3, 3.8], "epsilon_2": [0.0, 2.531, 7.602, 14.818, 18.106, 17.397, 14.253, 10.354]}, "each_cells_hse06_gap_between_levels_at_gamma_ev": [0.601, 0.856, 1.024, 0.75], "hse06_shift_of_the_spectrum_ev": 0.318, "each_cells_refractive_index": [4.314, 4.123, 4.211, 4.308], "notes_on_the_results": {"why_null": "Values of youngs_modulus_gpa and reuss_lower_bound_on_youngs_modulus_gpa that aren't known to be sound are left out.", "remarks": ["Cell 1 gave no response to a field. Its gap in r²SCAN is under 0.25 eV, at Γ or on a 2×2×2 mesh, which is too narrow for a response to a field.", "Cell 4 gave no response to a field. Its gap in r²SCAN is under 0.25 eV, at Γ or on a 2×2×2 mesh, which is too narrow for a response to a field.", "HSE06's highest filled and lowest empty levels at Γ may be a defect's.", "HSE06's shift is how much further apart it puts the six levels on each side of the gap, on average, than r²SCAN does.", "Tauc's line is fitted to the cells' mean r²SCAN spectrum of independent electrons, raised by HSE06's shift, where α is 100,000 to 400,000 cm⁻¹.", "The cells that have a spectrum have a mean density of 5.673 g/cm³.", "These cells' mean spectrum absorbs at the index's wavelength (α is about 20,000 cm⁻¹, before any cap), so that figure is the real part.", "The index depends on the place and the shape of its cut. With a linear ramp from 0.2 eV below the cut to 0.2 eV above it, in place of the cap, it would be 4.321."]}, "run_times": ["melt and quench on a learned NEP in LAMMPS, and an anneal on PET-MAD-S 1.6, of which only 4 hot melts are used here, 6 runs (100 atoms): 842 to 1,007 s each on 4 vCPUs (AMD EPYC).", "r²SCAN+rVV10 dynamics in the DFT code, for one of a quench's four stages, 16 runs (100 atoms): 149 to 202 s each on one H100.", "r²SCAN+rVV10 relaxation, 4 runs (100 atoms): 176 to 391 s each on 8 vCPUs (Intel Xeon).", "r²SCAN optical spectrum and HSE06 levels in the DFT code, 4 runs (100 atoms): 156 to 470 s each on 16 vCPUs (AMD EPYC, Intel Xeon).", "r²SCAN+rVV10 elastic constants in the DFT code, with the ions' moves proposed by the learned potential PET-MAD-S 1.6, 4 runs (100 atoms): 165 to 326 s each on 16 vCPUs (AMD EPYC).", "r²SCAN response to a field in the DFT code, 2 runs (100 atoms): 25 to 37 s each on one H100.", "r²SCAN+rVV10 force constants in the DFT code, along moves proposed by the learned potential PET-MAD-S 1.6, 2 runs (100 atoms): 137 to 218 s each on 16 vCPUs (AMD EPYC, Intel Xeon)."]}